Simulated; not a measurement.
{"formula": "Pb2HgO2IBr", "space_group": "Cm", "property": "Bader charges", "method": {"name": "r²SCAN+rVV10, with Bader's analysis of the density", "program": "our DFT code", "known_error": "In our tests on over 100 crystals, our DFT code's and VASP's mean charges of an element differed by 0.01 e in the median, and by about 0.3 e at most, in perchlorates, where our DFT code's match a calculation with all the electrons."}, "notes": ["A Bader charge is not an oxidation state: in a salt it's usually smaller, and in an alloy it also counts how the atoms share the space.", "Our own script averages the atoms' charges, and gives any maximum of the density on a bond between two like atoms of a non-metal or metalloid to those atoms.", "The values leave out spin–orbit coupling.", "The remaining notes are on the crystal's structure and ground state.", "The gap in r²SCAN+rVV10 is typically 20 to 30% too narrow, by our tests.", "With spin–orbit coupling a gap in r²SCAN+rVV10 is usually too narrow, so it needn't be nearer the real one than the gap without."], "structure": {"cell": {"a": 11.994, "b": 4.037, "c": 8.464, "beta": 123.58}, "sites": [["Pb", "2a", 0, 0, 0], ["Pb", "2a", 0.3702, 0, 0.5529], ["Hg", "2a", 0.1838, 0, 0.7707], ["O", "2a", 0.3759, 0, 0.8332], ["O", "2a", 0.9949, 0, 0.7178], ["I", "2a", 0.7685, 0, 0.1297], ["Br", "2a", 0.6233, 0, 0.4469]], "relaxed_in": "r²SCAN+rVV10", "starting_structure": "a calculated one from the Open Quantum Materials Database"}, "values": {"mean_charges_e": {"Pb": 1.3, "Hg": 0.86, "O": -1.13, "I": -0.55, "Br": -0.65}, "mean_basin_volumes_Å3": {"Pb": 24.0, "Hg": 21.5, "O": 13.6, "I": 40.2, "Br": 34.0}}, "ground_state": {"method": "r²SCAN+rVV10", "program": "our DFT code", "energy_above_hull_meV_per_atom": 4, "magnetic_order": "none"}, "run_times": {"this_property": ["Our DFT code, r²SCAN+rVV10 single point with Bader charges (7 atoms, 240 k-points): 23 s on 4 vCPUs (AMD EPYC)."]}}